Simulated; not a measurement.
{"formula": "Ag5Al2F12", "space_group": "C2/m", "property": "band gap and magnetic moments under pressure", "method": {"name": "r²SCAN, from cells of slightly less and more volume with the shape and atoms relaxed, at 0 K", "program": "dft", "known_error": "In our tests of r²SCAN on nine mostly stiff crystals without moments, the gap's dE/d ln V was on average 1.0 eV from the measured one and its dE/dP 7 meV per GPa, though a soft crystal's error per GPa can be many times that, and those tests say nothing of a magnet's slopes."}, "notes": ["The remaining notes are on the crystal's structure and ground state.", "r²SCAN can choose the wrong magnetic order, or give one to a crystal that really has none."], "caution": "Some of these results are doubtful; see the notes after them.", "values": {"gap_slope_with_pressure_meV_per_GPa": 2.6, "gap_slope_with_log_volume_eV": -0.14, "least_direct_gap_slope_with_log_volume_eV": -0.31, "log_moment_slope_with_log_volume": 0.33, "hydrostatic_bulk_modulus_GPa": 55.1}, "structure": {"cell": {"a": 12.881, "b": 5.748, "c": 7.482, "beta": 108.1}, "sites": [["Ag", "2a", 0, 0, 0], ["Ag", "4i", 0.2907, 0, 0.1135], ["Ag", "4i", 0.2994, 0, 0.6808], ["Al", "4h", 0, 0.2493, 0.5], ["F", "4i", 0.0054, 0, 0.66], ["F", "4i", 0.495, 0, 0.3368], ["F", "8j", 0.132, 0.2405, 0.0616], ["F", "8j", 0.1426, 0.2568, 0.5642]], "relaxed_in": "r²SCAN", "starting_structure": "a calculated one from the Alexandria database"}, "ground_state": {"method": "r²SCAN", "program": "dft", "energy_above_hull_meV_per_atom": 66, "band_gap_eV": 0.66, "magnetic_order": "antiferromagnetic"}, "notes_on_the_results": {"notes": ["With 2% less and more volume (steps of 0.02 in ln V), and the shape and atoms relaxed, in the same magnetic order, the pressure changes by +1.18 and −1.03 GPa, which is a bulk modulus of 55.1 GPa. Each 1% of volume changes a by 0.12%, b by 0.18% and c by 0.77%, and the angles too.", "The r²SCAN gap changes by +4 meV when squeezed and by −2 meV when stretched, so dE/d ln V is −0.14 eV and dE/dP is 2.6 meV per GPa.", "The least direct gap changes by +7 meV when squeezed and by −5 meV when stretched, so its dE/d ln V is −0.31 eV and its dE/dP is 5.7 meV per GPa.", "The integral of the spin density's size, which is 0.05 μB per atom, changes by −0.67% when squeezed and by +0.67% when stretched, so d ln m/d ln V is 0.33.", "A slope of under 1 eV in the volume is within the method's error, so even its sign is unsure.", "The remaining notes are on the crystal's structure and ground state.", "Without a U, the gap in r²SCAN of a compound with moments on an open d shell can be several times too narrow."]}, "run_times": {"this_property": ["r²SCAN relaxation in a fixed cell, 11 runs (38 atoms, 80 k-points, spin-polarised): from 79 s (4 steps) to 4.5 min (5 steps) on 16 vCPUs (Intel Xeon), summing to 29 min.", "r²SCAN single point with band energies, 3 runs (38 atoms, 80 k-points, spin-polarised): from 88 s (bands at 54 k-points) to 2.5 min (bands at 66 k-points) on 16 vCPUs (Intel Xeon), summing to 6.3 min.", "Together these used 9.4 vCPU-hours."]}}